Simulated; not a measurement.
{"formula": "MoI2", "space_group": "Cmce", "property": "an error bar on a formation energy", "method": {"name": "BEEF-vdW's ensemble, starting from the crystal as relaxed in r²SCAN+U+rVV10 (U = 2.7 eV on Mo)", "program": "VASP 6.6.1", "settings": {"compare": "elements"}, "run_in": "BEEF-vdW", "as_run": ["Energies in BEEF-vdW, by VASP. Each spread is one standard deviation over its ensemble of functionals, with the structures and densities held.", "The crystal was relaxed again in BEEF-vdW, without spin, as its ground state had no moments, and its volume grew by 10.9%."], "by_quantity": ["formation energy: BEEF-vdW, with its ensemble's spread"], "in_general": "The crystal, its elements and competing phases are relaxed in BEEF-vdW, which has an ensemble of variants (Wellendorff et al., 2012). All variants are GGAs with the same dispersion, so their spread misses shared errors. Of our 124 nonmagnetic compounds, 65% had a measured enthalpy within one spread. BEEF-vdW's formation enthalpies averaged 0.18 eV per atom too shallow for insulators, 0.12 for carbides, nitrides and borides, and about right for intermetallics. VASP gives the energies, their parts, forces and stresses, and ASE makes the ensemble's members from the parts. Our own scripts step the structures to their minima, take differences between phases, and work out the members' spread and shares."}, "notes": ["Energies in BEEF-vdW, by VASP. Each spread is one standard deviation over its ensemble of functionals, with the structures and densities held.", "It wasn't set against any competing phase.", "BEEF-vdW is run without the Hubbard U that the ground state had on Mo, so a partly filled shell's gap may shrink or close."], "caution": "Some of these results are doubtful; see the notes after them.", "values": {"formation_energy_in_BEEF-vdW_in_eV_per_atom": "-0.353 (relaxed again to an a axis 7% longer than its ground state's)", "spread_of_the_formation_energy_over_BEEF-vdW's_ensemble_in_eV_per_atom": "0.066 (relaxed again to an a axis 7% longer than its ground state's)"}, "structure": {"cell": {"a": 15.809, "b": 12.66, "c": 12.659}, "sites": [["Mo", "8d", 0.1187, 0, 0], ["Mo", "8f", 0, 0.0652, 0.1335], ["Mo", "8f", 0, 0.1336, 0.935], ["I", "8d", 0.2972, 0, 0], ["I", "8f", 0, 0.1532, 0.3468], ["I", "16g", 0.1244, 0.0728, 0.7905], ["I", "16g", 0.125, 0.2093, 0.0727]], "relaxed_in": "r²SCAN+U+rVV10 (U = 2.7 eV on Mo)", "starting_structure": "a measured one from the Crystallography Open Database"}, "notes_on_the_results": {"notes": ["The crystal was relaxed again in BEEF-vdW, without spin, as its ground state had no moments, and its volume grew by 10.9%.", "Formation energy: −0.353 eV per atom, with a spread of 0.066, from bcc Mo (space group Im-3m) and solid I₂ (space group Cmce).", "In BEEF-vdW the crystal relaxed again to an a axis 7% longer than its ground state's. So a difference from a value for the ground state's structure may be partly the structure's."], "on_the_method": {"uncertainty_of_the_calculation": {"formation energy": "0.07 eV per atom"}}}, "run_times": {"this_calculation": ["VASP, BEEF-vdW single point (36 atoms, 4 k-points, light settings): 2.9 min on 32 vCPUs (Intel Xeon).", "The learned potential PET-OMat, finite-difference Hessian to precondition DFT's relaxation, 3 runs (36 atoms): 11 to 17 s each on 4 vCPUs (AMD EPYC), summing to 43 s.", "VASP, BEEF-vdW relaxation, 3 runs (36 atoms): from 11 min (4 k-points, 3 steps) to 32 min (16 k-points, 3 steps) on 32 vCPUs, summing to 67 min.", "VASP, BEEF-vdW single point with its error ensemble (36 atoms, 16 k-points): 12 min on 32 vCPUs (Intel Xeon).", "VASP, BEEF-vdW single point with its error ensemble, 2 runs: 14 s (1 atom, 19×19×19 k-mesh) and 27 s (4 atoms, 108 k-points) on 16 vCPUs (AMD EPYC).", "Together these used 44 vCPU-hours."]}}